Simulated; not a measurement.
{"formula": "Pb2ZnCl6", "space_group": "C2/c", "property": "electric field gradients and quadrupole couplings", "method": {"name": "r²SCAN+rVV10", "program": "dft", "known_error": "In our tests on 74 crystals, 83 quadrupole couplings of various elements lay typically 10% from the measured ones, and within 25% four times in five, though small ones can be far off."}, "notes": ["The gradients are for atoms at rest. Vzz is the tensor's principal value of largest size. A coupling is the size of eQVzz/h, for the isotope's tabulated quadrupole moment Q (Stone, IAEA, INDC(NDS)-0833, 2021). A site's number counts its element's sites in the structure's order.", "Spin–orbit coupling is left out, which can move the gradients at and beside Pb. In our tests it moved some heavy elements' by next to nothing, and Bi's in Bi₂Se₃ by over half.", "We haven't compared a gradient at Pb with measurement, so the known error doesn't cover it.", "The remaining notes are on the crystal's structure and ground state.", "Without spin–orbit coupling, the gap in r²SCAN+rVV10 of a halide of Tl or Pb is typically about 10% too narrow.", "With spin–orbit coupling a gap in r²SCAN+rVV10 is usually too narrow, so it needn't be nearer the real one than the gap without."], "caution": "Some of these results are doubtful; see the notes after them.", "structure": {"cell": {"a": 11.671, "b": 14.425, "c": 5.805, "beta": 101.75}, "sites": [["Pb", "8f", 0.1664, 0.1057, 0.0502], ["Zn", "4e", 0, 0.6204, 0.25], ["Cl", "8f", 0.1371, 0.44, 0.5755], ["Cl", "8f", 0.0945, 0.0996, 0.5306], ["Cl", "8f", 0.1177, 0.2981, 0.0552]], "relaxed_in": "r²SCAN+rVV10", "starting_structure": "a calculated one from the Alexandria database"}, "values": {"sites": {"Pb": {"Vzz_1e21_V_per_m2": 10.3, "asymmetry": 0.92}, "Zn": {"Vzz_1e21_V_per_m2": -5.4, "asymmetry": 0.55, "isotope": "67Zn", "quadrupole_coupling_size_MHz": 15.9, "highest_NQR_line_MHz": 4.54}, "Cl1": {"Vzz_1e21_V_per_m2": 10.5, "asymmetry": 0.77, "Vzz_axis": "towards a neighbouring Zn", "isotope": "35Cl", "quadrupole_coupling_size_MHz": 20.7, "highest_NQR_line_MHz": 11.3}, "Cl2": {"Vzz_1e21_V_per_m2": -4.11, "asymmetry": 0.98, "isotope": "35Cl", "quadrupole_coupling_size_MHz": 8.11, "highest_NQR_line_MHz": 4.66}, "Cl3": {"Vzz_1e21_V_per_m2": 8.5, "asymmetry": 0.68, "Vzz_axis": "at 16° to its shortest bond (to Zn)", "isotope": "35Cl", "quadrupole_coupling_size_MHz": 16.8, "highest_NQR_line_MHz": 9.02}}}, "ground_state": {"method": "r²SCAN+rVV10", "program": "dft", "energy_above_hull_meV_per_atom": 49, "magnetic_order": "none"}, "notes_on_the_results": {"notes": ["By Löwdin's projections, Cl1's p orbital along the axis of Vzz holds 1.78 electrons, and the two across it 1.90 each on average; Cl2's p orbital along the axis of Vzz holds 1.88 electrons, and the two across it 1.80 each on average; Cl3's p orbital along the axis of Vzz holds 1.78 electrons, and the two across it 1.88 each on average. These counts move charge from anions to cations, so they compare only between sites with like neighbours, and to about 0.03 electron. In our tests an imbalance of under 0.2 electron followed the gradient poorly.", "Where the asymmetry is near 1, Vzz's sign and axis say little.", "The remaining notes are on the crystal's structure and ground state.", "The crystal's relaxation moved far from the starting structure."]}, "run_times": {"this_property": ["r²SCAN+rVV10 single point with electric field gradients (18 atoms, 96 k-points): 24 s on 16 vCPUs (Intel Xeon).", "r²SCAN+rVV10 single point (18 atoms, 96 k-points): 26 s on 16 vCPUs (Intel Xeon).", "Together these used 13 vCPU-minutes."]}}